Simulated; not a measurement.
{"formula": "TlUS3", "space_group": "Pm-3m", "property": "refractive index and optical absorption", "method": {"name": "r²SCAN+rVV10 by independent particles, moved to HSE06's gap, without excitons, local fields, phonons or spin–orbit coupling", "program": "dft", "known_error": "We have no test on magnets, and in our tests on 54 other crystals with direct gaps over 1.2 eV, it missed the refractive index measured below the gap by 3% on average."}, "notes": ["In a magnet one shift for all transitions is crude, and those within an ion's own shell, which colour many such crystals, are missing. With Tl and uranium, spin–orbit coupling could lower the edge by anything from almost nothing to about 1.2 eV, and no value from this spectrum is corrected for that. If p, d or f levels of Tl and uranium form a band edge, spin–orbit coupling mixes them, which can brighten a weak or forbidden transition, though not one that parity forbids. r²SCAN+rVV10 misplaces the f levels of uranium, so the transitions from or to them are unreliable.", "Spin–orbit coupling, which is left out, splits a partly filled f shell, and may change the gap and this spectrum markedly.", "The onsets share the error of HSE06's gap. We have no test on such magnets, and in our tests on four magnetic dioxides of actinides HSE06 missed the measured gap by 0.3 eV on average.", "The remaining notes are on the crystal's structure and ground state.", "A partly filled 5f shell has several states in r²SCAN, and a calculation can end in one that is up to 0.1 eV per atom above the lowest, with another gap and another ranking of the magnetic orders.", "The ground state's moments on uranium are the spins alone, without the orbital moments that spin–orbit coupling brings. The real moments on uranium, and their order, may be quite different, or they may vanish.", "r²SCAN puts the filled 5f levels of uranium too high and the empty ones too low, so the real gap may be much wider than r²SCAN's.", "r²SCAN+rVV10 can choose the wrong magnetic order, or give one to a crystal that really has none."], "caution": "Some of these results are doubtful; see the notes after them.", "values": {"refractive_index_at_long_wavelengths": 2.99, "electronic_permittivity": 8.97, "refractive_index_at_589_nm": 3.04, "abbe_number": null, "onset_of_direct_absorption_at_1_per_μm_eV": 1.63, "onset_above_band_gap_eV": 0.0, "onset_of_direct_absorption_at_10_per_μm_eV": 1.71, "direct_absorption_at_589_nm_per_μm": 27, "efficiency_of_an_ideal_solar_cell_0.5_μm_thick_by_direct_absorption_percent": 30.0}, "structure": {"cell": {"a": 5.164}, "sites": [["Tl", "1a", 0, 0, 0], ["U", "1b", 0.5, 0.5, 0.5], ["S", "3c", 0, 0.5, 0.5]], "relaxed_in": "r²SCAN+rVV10", "starting_structure": "a calculated one, made by putting other elements into a structure from the Materials Project or the Crystallography Open Database and relaxing it with the learned potential PET-OMat"}, "ground_state": {"method": "r²SCAN+rVV10", "program": "dft", "energy_above_hull_meV_per_atom": 56, "magnetic_order": "antiferromagnetic"}, "notes_on_the_results": {"notes": ["Every transition is moved up by 0.56 eV, which makes the least direct gap 1.63 eV, as in HSE06. That is also its band gap, to within 0.02 eV.", "The transition across r²SCAN+rVV10's least direct gap is weak: its Kane energy 2|p|²/m is 0.78 eV, as a mean over polarisations. Several states lie at each end, and the Kane energy is summed over those at one end. The first transition at that point whose mean Kane energy is 1 eV or more lies 0.35 eV higher. But absorption is strong just above that gap, so the transition across the least direct gap doesn't describe the edge.", "Up to 9 eV, the mean ε₂, smoothed by 0.1 eV, has 5 peaks, of which the lowest in energy and the most prominent are 9.1 at 1.9 eV, 9.0 at 4.4 eV, 9.9 at 5.7 eV and 8.7 at 6.6 eV.", "Light of 589 nm lies above the direct gap, so the index there is the real part of a complex one, which we haven't tested and which can change fast with the wavelength. The index doesn't rise from 656 nm to 486, where it is 3.42 and 2.66, so it has no Abbe number.", "Sunlight (AM1.5G) offers 24.8 mA/cm² above the band gap of 1.62 eV, of which a film 500 nm thick on a mirror, with no reflection at its front, absorbs 24.6. With only the radiative loss of a perfect absorber with that gap, a film's efficiency would be 30.0%."]}, "run_times": {"this_property": ["HSE06 single point with band energies, 2 runs (10 atoms, 3×3×3 k-mesh, bands at 3 k-points, spin-polarised): 55 s to 4.7 min each on 16 vCPUs.", "PBEsol+U single point, 3 runs (10 atoms, 2×2×2 k-mesh, spin-polarised): 9 to 11 s each on 4 vCPUs (Intel Xeon), summing to 31 s.", "PBEsol+U search for the lowest filling of the orbitals (10 atoms, 2×2×2 k-mesh, spin-polarised, light settings): 30 s on 4 vCPUs (Intel Xeon).", "r²SCAN+rVV10 single point with independent-particle optics, 2 runs (10 atoms, 5×5×5 k-mesh, spin-polarised): 33 s (1 k-point for the optics, 40 empty bands) and 3.5 min (74 empty bands, k·p interpolation between the k-points) on 4 vCPUs (Intel Xeon).", "Together these used 1.8 vCPU-hours."]}}